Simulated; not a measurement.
{"formula": "C11H11FO2", "space_group": "P2_1", "property": "electric field gradients and quadrupole couplings", "method": {"name": "r²SCAN+rVV10", "program": "dft", "known_error": "In our tests on 74 crystals, 83 quadrupole couplings of various elements lay typically 10% from the measured ones, and within 25% four times in five, though small ones can be far off."}, "notes": ["The gradients are for atoms at rest. Vzz is the tensor's principal value of largest size. A coupling is the size of eQVzz/h, for the isotope's tabulated quadrupole moment Q (Stone, IAEA, INDC(NDS)-0833, 2021). A site's number counts its element's sites in the structure's order.", "Our tests had no ²H. Where water or a CH₃, NH₃ or NH₄ group turns, a measured coupling is an average, and can be far smaller.", "The remaining notes are on the crystal's structure and ground state.", "In a crystal of molecules, the gap in r²SCAN+rVV10 was typically 35 to 45% narrower than by G₀W₀ in our tests."], "caution": "Some of these results are doubtful; see the notes after them.", "structure": {"cell": {"a": 9.22, "b": 4.636, "c": 10.818, "beta": 113.47}, "sites": [["C", "2a", 0.0892, 0, 0.2516], ["C", "2a", 0.1109, 0.1929, 0.3716], ["C", "2a", 0.1679, 0.9835, 0.0537], ["C", "2a", 0.1914, 0.095, 0.1801], ["C", "2a", 0.2443, 0.4181, 0.6613], ["C", "2a", 0.2623, 0.0742, 0.9896], ["C", "2a", 0.2852, 0.2544, 0.4479], ["C", "2a", 0.3131, 0.2956, 0.2389], ["C", "2a", 0.3276, 0.4361, 0.5718], ["C", "2a", 0.3815, 0.2756, 0.0457], ["C", "2a", 0.4068, 0.3862, 0.1718], ["H", "2a", 0.0348, 0.4956, 0.8193], ["H", "2a", 0.0467, 0.3958, 0.339], ["H", "2a", 0.0653, 0.0865, 0.4384], ["H", "2a", 0.0753, 0.8261, 0.006], ["H", "2a", 0.1212, 0.7783, 0.2865], ["H", "2a", 0.1456, 0.2701, 0.6378], ["H", "2a", 0.3069, 0.4737, 0.7668], ["H", "2a", 0.351, 0.0505, 0.477], ["H", "2a", 0.4503, 0.5063, 0.6147], ["H", "2a", 0.4538, 0.3416, -0.0073], ["H", "2a", 0.5007, 0.5402, 0.2207], ["O", "2a", 0.2177, 0.657, 0.5705], ["O", "2a", 0.3473, 0.4114, 0.3634], ["F", "2a", 0.2387, 0.9602, 0.8672]], "relaxed_in": "r²SCAN+rVV10", "starting_structure": "a measured one from the Crystallography Open Database"}, "values": {"sites": {"C1": {"Vzz_1e21_V_per_m2": 0.74, "asymmetry": 0.91}, "C2": {"Vzz_1e21_V_per_m2": -0.83, "asymmetry": 0.59}, "C3": {"Vzz_1e21_V_per_m2": 2.04, "asymmetry": 0.09}, "C4": {"Vzz_1e21_V_per_m2": 2.18, "asymmetry": 0.08}, "C5": {"Vzz_1e21_V_per_m2": 3.73, "asymmetry": 0.29}, "C6": {"Vzz_1e21_V_per_m2": 4.39, "asymmetry": 0.9}, "C7": {"Vzz_1e21_V_per_m2": 4.38, "asymmetry": 0.15}, "C8": {"Vzz_1e21_V_per_m2": -3.17, "asymmetry": 0.36}, "C9": {"Vzz_1e21_V_per_m2": 3.67, "asymmetry": 0.16}, "C10": {"Vzz_1e21_V_per_m2": 2.1, "asymmetry": 0.18}, "C11": {"Vzz_1e21_V_per_m2": 2.24, "asymmetry": 0.12}, "H1": {"Vzz_1e21_V_per_m2": 2.73, "asymmetry": 0.04, "isotope": "2H", "quadrupole_coupling_size_MHz": 0.189, "highest_NQR_line_MHz": 0.143}, "H2": {"Vzz_1e21_V_per_m2": 2.77, "asymmetry": 0.01, "isotope": "2H", "quadrupole_coupling_size_MHz": 0.192, "highest_NQR_line_MHz": 0.144}, "H3": {"Vzz_1e21_V_per_m2": 2.78, "asymmetry": 0.05, "isotope": "2H", "quadrupole_coupling_size_MHz": 0.192, "highest_NQR_line_MHz": 0.146}, "H4": {"Vzz_1e21_V_per_m2": 2.85, "asymmetry": 0.07, "isotope": "2H", "quadrupole_coupling_size_MHz": 0.197, "highest_NQR_line_MHz": 0.152}, "H5": {"Vzz_1e21_V_per_m2": 2.72, "asymmetry": 0.02, "isotope": "2H", "quadrupole_coupling_size_MHz": 0.188, "highest_NQR_line_MHz": 0.142}, "H6": {"Vzz_1e21_V_per_m2": 2.8, "asymmetry": 0.06, "isotope": "2H", "quadrupole_coupling_size_MHz": 0.194, "highest_NQR_line_MHz": 0.148}, "H7": {"Vzz_1e21_V_per_m2": 2.81, "asymmetry": 0.06, "isotope": "2H", "quadrupole_coupling_size_MHz": 0.194, "highest_NQR_line_MHz": 0.149}, "H8": {"Vzz_1e21_V_per_m2": 2.55, "asymmetry": 0.05, "isotope": "2H", "quadrupole_coupling_size_MHz": 0.176, "highest_NQR_line_MHz": 0.134}, "H9": {"Vzz_1e21_V_per_m2": 2.77, "asymmetry": 0.07, "isotope": "2H", "quadrupole_coupling_size_MHz": 0.191, "highest_NQR_line_MHz": 0.147}, "H10": {"Vzz_1e21_V_per_m2": 2.9, "asymmetry": 0.07, "isotope": "2H", "quadrupole_coupling_size_MHz": 0.2, "highest_NQR_line_MHz": 0.154}, "H11": {"Vzz_1e21_V_per_m2": 2.88, "asymmetry": 0.07, "isotope": "2H", "quadrupole_coupling_size_MHz": 0.199, "highest_NQR_line_MHz": 0.153}, "O1": {"Vzz_1e21_V_per_m2": -21.1, "asymmetry": 0.26, "Vzz_axis": "at 90° to its shortest bond (to C)", "isotope": "17O", "quadrupole_coupling_size_MHz": 13.0, "highest_NQR_line_MHz": 3.86}, "O2": {"Vzz_1e21_V_per_m2": 16.9, "asymmetry": 0.86, "Vzz_axis": "at 31° to its shortest bond (to C)", "isotope": "17O", "quadrupole_coupling_size_MHz": 10.5, "highest_NQR_line_MHz": 2.83}, "F": {"Vzz_1e21_V_per_m2": 27.4, "asymmetry": 0.14}}}, "ground_state": {"method": "r²SCAN+rVV10", "program": "dft", "energy_above_hull_meV_per_atom": 254, "magnetic_order": "none"}, "notes_on_the_results": {"notes": ["By Löwdin's projections, O1's p orbital along the axis of Vzz holds 1.89 electrons, and the two across it 1.39 each on average; O2's p orbital along the axis of Vzz holds 1.26 electrons, and the two across it 1.73 each on average. These counts move charge from anions to cations, so they compare only between sites with like neighbours, and to about 0.03 electron. In our tests such counts followed large changes of a gradient, but not always those of about 10%.", "Where the asymmetry is near 1, Vzz's sign and axis say little.", "The remaining notes are on the crystal's structure and ground state.", "Its volume ends 6% smaller than in the measured structure from which it began. The calculation leaves out thermal and zero-point expansion."]}, "run_times": {"this_property": ["r²SCAN+rVV10 single point with electric field gradients (50 atoms, 96 k-points): 21 s on 16 vCPUs (AMD EPYC).", "r²SCAN+rVV10 single point (50 atoms, 96 k-points): 29 s on 16 vCPUs (AMD EPYC).", "Together these used 13 vCPU-minutes."]}}